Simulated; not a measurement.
{"formula": "ZnSnO3", "space_group": "Pnma", "property": "Bader charges", "method": {"name": "r²SCAN, with Bader's analysis of the density", "program": "our DFT code", "known_error": "In our tests on over 100 crystals, our DFT code's and VASP's mean charges of an element differed by 0.01 e in the median, and by about 0.3 e at most, in perchlorates, where our DFT code's match a calculation with all the electrons."}, "notes": ["A Bader charge is not an oxidation state: in a salt it's usually smaller, and in an alloy it also counts how the atoms share the space.", "Our own script averages the atoms' charges, and gives any maximum of the density on a bond between two like atoms of a non-metal or metalloid to those atoms.", "The values leave out spin–orbit coupling.", "The remaining notes are on the crystal's structure and ground state.", "The gap of an oxide of Zn, Cd, In or tetravalent Sn in r²SCAN is often half the real one."], "caution": "The crystal's structure or ground state is in some doubt; see the notes after the results.", "structure": {"cell": {"a": 5.323, "b": 7.809, "c": 5.292}, "sites": [["Zn", "4c", 0.0293, 0.25, 0.4927], ["Sn", "4a", 0, 0, 0], ["O", "4c", 0.4077, 0.25, 0.3735], ["O", "8d", 0.1727, 0.5701, 0.3317]], "relaxed_in": "r²SCAN", "starting_structure": "a calculated one from the Open Quantum Materials Database"}, "values": {"mean_charges_e": {"Zn": 1.34, "Sn": 2.59, "O": -1.31}, "mean_basin_volumes_Å3": {"Zn": 9.5, "Sn": 9.7, "O": 11.9}}, "ground_state": {"method": "r²SCAN", "program": "our DFT code", "energy_above_hull_meV_per_atom": 73, "magnetic_order": "none"}, "notes_on_the_results": {"notes": ["The remaining notes are on the crystal's structure and ground state.", "Another structure of this formula, one from the Materials Project in space group R3c, lies 41 meV per atom below the crystal."]}, "run_times": {"this_property": ["Our DFT code, r²SCAN single point with Bader charges (20 atoms, 200 k-points): 32 s on 4 vCPUs (AMD EPYC)."]}}